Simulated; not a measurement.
{"formula": "CsCaGaS3", "space_group": "Cmcm", "property": "electric field gradients and quadrupole couplings", "method": {"name": "r²SCAN+rVV10", "program": "dft", "known_error": "In our tests on 74 crystals, 83 quadrupole couplings of various elements lay typically 10% from the measured ones, and within 25% four times in five, though small ones can be far off."}, "notes": ["The gradients are for atoms at rest. Vzz is the tensor's principal value of largest size. A coupling is the size of eQVzz/h, for the isotope's tabulated quadrupole moment Q (Stone, IAEA, INDC(NDS)-0833, 2021). A site's number counts its element's sites in the structure's order.", "The remaining notes are on the crystal's structure and ground state.", "The gap in r²SCAN+rVV10 is typically 20 to 30% too narrow, by our tests."], "structure": {"cell": {"a": 3.965, "b": 15.426, "c": 10.875}, "sites": [["Cs", "4c", 0, 0.2657, 0.25], ["Ca", "4a", 0, 0, 0], ["Ga", "4c", 0, 0.5473, 0.25], ["S", "4c", 0, 0.955, 0.25], ["S", "8f", 0, 0.3813, 0.5725]], "relaxed_in": "r²SCAN+rVV10", "starting_structure": "a calculated one from the Open Quantum Materials Database"}, "values": {"sites": {"Cs": {"Vzz_1e21_V_per_m2": 6.11, "asymmetry": 0.66, "isotope": "133Cs", "quadrupole_coupling_size_MHz": 0.507, "highest_NQR_line_MHz": 0.104}, "Ca": {"Vzz_1e21_V_per_m2": 1.58, "asymmetry": 0.28, "isotope": "43Ca", "quadrupole_coupling_size_MHz": 1.56, "highest_NQR_line_MHz": 0.331}, "Ga": {"Vzz_1e21_V_per_m2": -10.1, "asymmetry": 0.25, "Vzz_axis": "along c", "isotope": "69Ga", "quadrupole_coupling_size_MHz": 41.8, "highest_NQR_line_MHz": 21.1}, "S1": {"Vzz_1e21_V_per_m2": 10.0, "asymmetry": 0.74, "isotope": "33S", "quadrupole_coupling_size_MHz": 16.8, "highest_NQR_line_MHz": 9.14}, "S2": {"Vzz_1e21_V_per_m2": 12.1, "asymmetry": 0.16, "isotope": "33S", "quadrupole_coupling_size_MHz": 20.3, "highest_NQR_line_MHz": 10.2}}}, "ground_state": {"method": "r²SCAN+rVV10", "program": "dft", "energy_above_hull_meV_per_atom": 59, "magnetic_order": "none"}, "notes_on_the_results": {"notes": ["By Löwdin's projections, Ga's p orbital along the axis of Vzz holds 0.64 electrons, and the two across it 0.55 each on average. These counts move charge from anions to cations, so they compare only between sites with like neighbours, and to about 0.03 electron. In our tests an imbalance of under 0.2 electron followed the gradient poorly."]}, "run_times": {"this_property": ["r²SCAN+rVV10 single point with electric field gradients (12 atoms, 120 k-points): 36 s on 4 vCPUs (Intel Xeon).", "r²SCAN+rVV10 single point (12 atoms, 120 k-points): 24 s on 4 vCPUs (Intel Xeon).", "Together these used 4.0 vCPU-minutes."]}}